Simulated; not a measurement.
{"formula": "MnRhZnGa", "space_group": "F-43m", "property": "orbital make-up of the electronic states", "method": {"name": "r²SCAN, with Löwdin's projections of the states", "program": "our DFT code", "known_error": "In our tests on 61 crystals, our DFT code and VASP agreed within 0.05 eV on a centre and 1 point on a share nine times in ten, but another choice of orbitals often changes a share by 10 to 60% of itself, and typically moves a centre by 0.1 eV, or by 0.3 for an early metal's d and 0.7 for a metal's p."}, "notes": ["Our DFT code projects the states on free atoms' orbitals, made orthogonal by Löwdin's method, and our own script averages over energy, so counts and shares are approximate.", "A shell's centre is the mean energy of the middle 80% of its filled states, over all its element's atoms, and its marks are the means around their 10% and 90% points. Its count includes its share of the bonds, so a formally empty shell has one too.", "In our tests against measurement (in arXiv:1505.05245 and arXiv:2007.11150), r²SCAN put the d states of Zn and Cd 1.6 to 3.2 eV too high.", "Energies are from the Fermi level, and states are counted down to −12 eV, or −17 for Zn 3d, Ga 4s and Ga 4p. A shell may have gaps between its marks, so its centre is a mean and needn't be a level. Weight in a distant band can pull a mark far out, and the centre too.", "Densities of states are of both spins, and are converged to about 5%, except beside narrow peaks and in dips. Those at the Fermi level are averaged over about 0.1 eV, so beside a steep edge they take in its tail.", "The rest of the states lies in shells that aren't named, such as most elements' outer s, or in no orbital, as between the atoms. Most metals' empty p shells aren't projected on, so their neighbours' counts and shares take in part of that weight.", "The remaining notes are on the crystal's structure and ground state.", "r²SCAN can give a metal moments that are too large, or that the real one lacks, and can choose the wrong order."], "structure": {"cell": {"a": 6.033}, "sites": [["Mn", "4a", 0, 0, 0], ["Rh", "4b", 0.5, 0.5, 0.5], ["Zn", "4c", 0.25, 0.25, 0.25], ["Ga", "4d", 0.75, 0.75, 0.75]], "relaxed_in": "r²SCAN", "starting_structure": "a calculated one from the Open Quantum Materials Database"}, "values": {"filled_shells": {"Mn 3d": {"electrons_per_atom": 5.7, "centre_eV": -3.3, "lower_mark_eV": -5.1, "upper_mark_eV": -1.3}, "Rh 4d": {"electrons_per_atom": 8.6, "centre_eV": -2.78, "lower_mark_eV": -5.2, "upper_mark_eV": -1.2}, "Zn 3d": {"electrons_per_atom": 9.9, "centre_eV": -7.71, "lower_mark_eV": -7.9, "upper_mark_eV": -7.1}, "Ga 4s": {"electrons_per_atom": 1.3, "centre_eV": -7.68, "lower_mark_eV": -9.6, "upper_mark_eV": -3.5}, "Ga 4p": {"electrons_per_atom": 2.8, "centre_eV": -3.91, "lower_mark_eV": -7.3, "upper_mark_eV": -0.9}}, "states_at_the_fermi_level_per_eV_per_atom": 0.36, "mean_states_per_eV_per_atom_in_ranges_from_the_fermi_level": {"−1.5 to 0 eV": 0.45, "−0.3 to 0 eV": 0.4, "0 to 0.3 eV": 0.32, "0 to 1.5 eV": 0.65}, "shares_at_the_fermi_level_percent": {"Rh 4d": 35, "Mn 3d": 25, "Ga 4p": 21, "Ga 4s": 3, "Zn 3d": 1, "the rest": 15}, "states_at_the_fermi_level_per_eV_per_atom_of_its_element": {"Mn 3d": 0.37, "Rh 4d": 0.5, "Zn 3d": 0.009, "Ga 4s": 0.041, "Ga 4p": 0.31}}, "ground_state": {"method": "r²SCAN", "program": "our DFT code", "energy_above_hull_meV_per_atom": 15, "magnetic_order": "ferromagnetic"}, "notes_on_the_results": {"notes": ["Within 1.5 eV of the Fermi level the density of states, per eV and atom and averaged over about 0.1 eV, is highest (1.26) at +1.10 eV. It stays above half of that from +0.78 to +1.38 eV. Within 1.5 eV of the Fermi level it is lowest (0.26) at +0.50 eV."]}, "run_times": {"this_property": ["Our DFT code, r²SCAN single point with density of states (4 atoms, 10×10×10 k-mesh, 19×19×19 k-mesh for the density of states, spin-polarised): 64 s on 4 vCPUs (Intel Xeon)."]}}